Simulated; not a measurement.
{"formula": "CoIrTe6", "space_group": "R-3", "property": "Mössbauer parameters", "of": {"nucleus": "193Ir"}, "method": {"name": "r²SCAN", "program": "dft", "known_error": "These runs use's own PAW data, which differ from the ground state's."}, "notes": ["Spin–orbit coupling is left out, which can move the gradients at and beside Ir and Te. In our tests it moved some heavy elements' by next to nothing, and Bi's in Bi₂Se₃ by over half."], "values": {"sites": {"Ir": {"isomer_shift_mm_per_s": -0.6, "quadrupole_splitting_mm_per_s": -0.28, "Vzz_1e21_V_per_m2": -1.84, "asymmetry": 0, "Vzz_axis": "along c"}}}, "structure": {"cell": {"a": 6.509, "c": 15.894}, "sites": [["Co", "3a", 0, 0, 0], ["Ir", "3b", 0, 0, 0.5], ["Te", "18f", 0.0093, 0.316, 0.7487]], "relaxed_in": "r²SCAN", "starting_structure": "a calculated one from the Alexandria database"}, "ground_state": {"method": "r²SCAN", "program": "dft", "energy_above_hull_meV_per_atom": 96, "magnetic_order": "none"}, "notes_on_the_results": {"notes": ["The parameters are for atoms at rest. Velocities are for the γ ray of 73 keV. The splitting has the sign of eQVzz, for the ground level's tabulated quadrupole moment Q of +751 mb (Stone, IAEA, INDC(NDS)-0833, 2021).", "At Ir, a coarser mesh of k-points changes the quadrupole splitting by 0.03 mm/s.", "By Löwdin's projections in the DFT code, Ir's d orbitals hold 8.12 electrons, and dxy + dx²−y² − (dxz + dyz)/2 − dz² is −0.09, with z along the axis of Vzz. These counts move charge from anions to cations, so they compare only between sites with like neighbours, and to about 0.03 electron. A positive imbalance makes Vzz more positive, but uneven p orbitals, which aren't counted, often outweigh it.", "The isomer shift is against Ir metal, from the density at the nucleus by a straight line that is fitted to the measured shifts of 7 sites. So few sites make the known error itself unsure, and five of them are complex ions, which we calculated in salts of our own choice."]}, "run_times": {"this_property": ["r²SCAN single point with electric field gradients (8 atoms, 13×13×13 k-mesh): 73 s on 16 vCPUs (Intel Xeon).", "r²SCAN single point with electric field gradients on a coarser k-mesh as a check (8 atoms, 10×10×10 k-mesh): 84 s on 4 vCPUs (Intel Xeon).", "r²SCAN single point (8 atoms, 8×8×8 k-mesh): 37 s on 4 vCPUs (AMD EPYC).", "Together these used 28 vCPU-minutes."]}}